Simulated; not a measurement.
{"formula": "K3Ti2Br9", "space_group": "P2_1", "property": "magnetic ordering temperature, exchange couplings and magnons", "method": {"name": "r²SCAN+U+rVV10 (U = 1.4 eV on Ti) fit to collinear orders' energies, with a classical Monte Carlo", "program": "The DFT code and UppASD 6.0.2", "known_error": "On oxides and fluorides with a U it was mostly too low, and came within a quarter of the measured ordering temperature for 7 of 9 in our first test but only 1 of 11 in a second, where it gave 0.1 to 2 times the measured one, and it was far too high for a ferromagnetic iodide."}, "notes": ["These values belong to the calculated collinear order, which may well not be the real one, and another order would have others.", "The couplings are from the energies of collinear orders, with the relaxed crystal held. 14 runs were made, in cells of up to 56 atoms. The k-meshes have 6 to 12 points.", "The Curie–Weiss temperature is much rougher than an ordering temperature, and can have the wrong sign where couplings compete.", "A coupling's neighbours are the number of such pairs that an atom of its first site has, on average.", "With the same couplings, quantum spins S would have mean-field and Curie–Weiss temperatures (S + 1)/S times as large as these classical ones.", "With a U the couplings and magnons may still be too strong. Classical spins order too low, which can hide that in the temperature.", "An element's sites are numbered as they come in the structure.", "The remaining notes are on the crystal's structure and ground state.", "In our tests on five chlorides and bromides, the gap in r²SCAN with a U was up to 1.5 eV too narrow.", "r²SCAN+U+rVV10 can choose the wrong magnetic order, or give one to a crystal that really has none.", "A U can give moments to a compound with one d electron that really has none, as it does the metal SrVO₃, and VO₂, whose ions really pair.", "With a U, an order of the d orbitals can distort a crystal far more than it really does."], "caution": "Some of these results are doubtful; see the notes after them.", "values": {"neel_temperature_K": 1.7, "mean_field_temperature_K": 66, "curie_weiss_temperature_K": -62, "model_keeps_the_order": true, "magnon_bandwidth_meV": 12, "fastest_magnon_speed_km_per_s": 8.0, "mean_spins_with_what_they_induce_μB": {"Ti2": 1.0, "Ti1": 1.0}, "chief_couplings": [{"pair": "Ti2–Ti1", "distance_Å": 3.38, "neighbours": 1, "spins": "opposed", "J_meV": -16.6}, {"pair": "Ti2–Ti1", "distance_Å": 7.17, "neighbours": 2, "spins": "parallel", "J_meV": 0.26}]}, "structure": {"cell": {"a": 7.334, "b": 18.36, "c": 7.378, "beta": 119.69}, "sites": [["K", "2a", 0.0079, 0, 0.0069], ["K", "2a", 0.3249, 0.6886, 0.7046], ["K", "2a", 0.3406, 0.3124, 0.628], ["Ti", "2a", 0.3404, 0.9092, 0.6916], ["Ti", "2a", 0.3459, 0.0923, 0.6537], ["Br", "2a", 0.0192, 0.0033, 0.5577], ["Br", "2a", 0.1185, 0.8333, 0.3768], ["Br", "2a", 0.1311, 0.1601, 0.3114], ["Br", "2a", 0.2258, 0.8419, 0.9197], ["Br", "2a", 0.2276, 0.1713, 0.8505], ["Br", "2a", 0.3222, 0.6596, 0.2524], ["Br", "2a", 0.3278, 0.338, 0.1771], ["Br", "2a", 0.4551, 0.508, 0.0047], ["Br", "2a", 0.4563, 0.9911, 0.4641]], "relaxed_in": "r²SCAN+U+rVV10 (U = 1.4 eV on Ti)", "starting_structure": "a calculated one from the Materials Cloud three-dimensional crystals database, as copied in the data set Massive Atomic Diversity"}, "ground_state": {"method": "r²SCAN+U+rVV10", "program": "dft", "energy_above_hull_meV_per_atom": 0, "magnetic_order": "antiferromagnetic"}, "notes_on_the_results": {"notes": ["They are fitted to E = −Σ J e·e over pairs of unit vectors, so a positive J favours parallel spins. There are 7 couplings, out to 7.4 Å, which take in those of longer bonds. Of the couplings, 4 are too small to tell from none, and taken as none. The fit has no separate term for 3 bonds within that reach, the shortest at 7.38 Å, so their couplings are either missing or taken in by others. The fit misses the energies by 0.05 meV per spin, where those energies span 17 meV per spin.", "All of one atom's couplings add up to: Ti2 +17.1, Ti1 +17.1 meV. In such a sum each counts as positive where it favours this order. In the model, parallel spins lie 17 meV per spin above this order, with the structure held.", "In the model this order is stable against every small turn, so no spiral, canting or other order lies lower.", "In one direction its order has next to no stiffness, since its layers or chains are hardly coupled or since couplings cancel, and a lone layer or chain of such spins never quite orders. So the Monte Carlo's figure is only an estimate: the temperature at which the order spreads across the finite sample that was simulated, or across one of its layers. Whether and where the real crystal orders would depend on its anisotropy and on quantum fluctuations, which are left out.", "The magnons are from linear spin-wave theory without anisotropy. The long waves' speed in the slowest direction couldn't be settled.", "The remaining notes are on the crystal's structure and ground state.", "The crystal's relaxation began in space group P6_3/m with 28 atoms in the primitive cell, and didn't keep that symmetry."]}, "run_times": {"this_property": ["r²SCAN+U+rVV10 single point, 14 runs (spin-polarised): from 27 s (28 atoms, 12 k-points) to 65 s (56 atoms, 6 k-points) on 16 vCPUs (AMD EPYC), summing to 10 min.", "UppASD, classical Heisenberg Monte Carlo temperature scan with the model's ground state and spin waves, 2 runs (4 spins and 6 couplings per cell, supercells of some thousands of spins): 77 s to 8.2 min each on 16 vCPUs (AMD EPYC).", "Together these used 5.3 vCPU-hours."]}}